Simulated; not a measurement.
{"material": "amorphous Y₀.₈Si₀.₂O₁.₆ on 4H-SiC", "family": "amorphous insulators on GaN and silicon carbide", "design": {"channel": "4H-SiC", "host": "Y", "guest": "Si", "share": 0.2, "nitrogen": 0}, "what": "one cell of amorphous Y₀.₈Si₀.₂O₁.₆", "formula": "Y32O64Si8", "method": "Quenched from the melt with the learned potential PET-MAD, which also gave the vibrations, and relaxed with its cell in r²SCAN (our DFT code). The gap with vibrations is from one snapshot, so its difference from the gap at rest is noisy. A gap is at Γ. It passes over one filled level for every 20 anions, and up to as many empty ones that are spread over fewer than ten atoms. The optical permittivity is from r²SCAN in VASP.", "check_against_measurements": {"summary": "Barriers for holes were compared with 18 photoemission values from three groups, mostly of simple oxides on GaN. A change of insulator within one group's values was 0.63 eV off, against 1.03 eV for predicting no change, but among the metal oxides alone it was hardly better than predicting no change. Barriers for electrons failed the same check (1.6 eV off, no better than no change), and oxynitrides, the interface's own dipole and the other properties are unchecked.", "properties": {"barrier for holes": {"bar": "missed, with an error in a change of 0.63 eV, where 0.5 was allowed and predicting no change gives 1.03", "least_change_taken_as_resolved": "0.65 eV"}}, "failed": {"barrier for electrons": "an error in a change of 1.63 eV, against a bar of 0.50 and 1.60 for predicting no change"}}, "known_limit": "Against 12 measured cases on GaN and SiC, ten of this method's conduction edges were within about 0.8 eV, as often high as low. MgO's was about 3 eV too low, and that of an oxide of Al and Ti 1.5 eV too high. So a change in the barrier for electrons between insulators was no better than predicting none.", "caveats": ["By our own rule, a cell is partly crystallised if its cations' strongest Bragg peak is over half a perfect crystal's. Glassy ones have 0.15 to 0.4 of it, and some lie between.", "The hybrid's gaps of these glasses can miss those of real films by about 2 eV either way. Silica's is 9.9 eV against a measured 8.9 (Afanas'ev and Stesmans, 2000), and MgO's barriers on GaN are 2.3 eV for holes and 0.1 for electrons, against a measured 1.2 and 2.8 (Supardan and colleagues, 2019)."], "quench_ps": 13.8, "partly_crystallised": false, "density_g_cm3": 4.591, "optical_permittivity_zz": 3.505, "gap_ev": {"r2scan": 4.351, "hse06": 5.389, "dielectric_dependent_pbe0": 6.454, "dielectric_dependent_pbe0_with_vibrations": 6.348}, "cations": {"Si": {"anions_around": 4.0, "median_bond_angstrom": 1.627}, "Y": {"anions_around": 6.5, "median_bond_angstrom": 2.323}}, "largest_force_left_ev_angstrom": 0.061, "structure_from_learned_potential": {"lattice_angstrom": [[11.445, 0.0, 0.0], [0.0, 11.445, 0.0], [0.0, 0.0, 11.445]], "sites_fractional": [["Si", 0.2579, 0.9503, 0.1256], ["Y", 0.4809, 0.3255, 0.2611], ["O", 0.3508, 0.2306, 0.3579], ["Y", 0.0175, 0.9755, 0.293], ["O", 0.9889, 0.4007, 0.8999], ["O", 0.3443, 0.4626, 0.3102], ["O", 0.8848, 0.0807, 0.933], ["Y", 0.1848, 0.3259, 0.3881], ["O", 0.5286, 0.6101, 0.3358], ["Y", 0.4156, 0.7329, 0.1954], ["Si", 0.6234, 0.9796, 0.5312], ["O", 0.1867, 0.8833, 0.2308], ["Y", 0.6303, 0.528, 0.5165], ["Y", 0.5482, 0.9063, 0.0135], ["Si", 0.1089, 0.4689, 0.8637], ["Y", 0.0805, 0.7577, 0.1001], ["O", 0.6012, 0.6586, 0.6518], ["O", 0.9042, 0.2697, 0.2087], ["O", 0.3952, 0.3776, 0.0796], ["O", 0.4951, 0.1686, 0.676], ["O", 0.3929, 0.9076, 0.1281], ["Y", 0.1554, 0.9255, 0.6206], ["Y", 0.2843, 0.2256, 0.0022], ["O", 0.7927, 0.325, 0.0001], ["Y", 0.7949, 0.4272, 0.826], ["O", 0.8439, 0.1026, 0.3537], ["O", 0.1582, 0.5005, 0.4987], ["Y", 0.4291, 0.7333, 0.6488], ["Y", 0.0665, 0.2321, 0.7124], ["O", 0.793, 0.4463, 0.6019], ["O", 0.4896, 0.6499, 0.0345], ["O", 0.3124, 0.0209, 0.6443], ["O", 0.5452, 0.9058, 0.6231], ["O", 0.5904, 0.8242, 0.2088], ["Y", 0.6529, 0.1815, 0.9851], ["O", 0.8256, 0.6157, 0.8043], ["Y", 0.7561, 0.2638, 0.5436], ["Y", 0.4653, 0.0085, 0.773], ["O", 0.6996, 0.8888, 0.4509], ["O", 0.6787, 0.0208, 0.0947], ["O", 0.8434, 0.8489, 0.6936], ["O", 0.2301, 0.4324, 0.9302], ["Y", 0.9258, 0.51, 0.4886], ["Y", 0.0711, 0.9878, 0.9056], ["O", 0.4179, 0.3633, 0.7673], ["O", 0.6142, 0.2536, 0.152], ["O", 0.2268, 0.2678, 0.5728], ["Y", 0.2696, 0.7367, 0.8889], ["O", 0.9908, 0.6705, 0.5762], ["O", 0.3155, 0.6807, 0.3504], ["O", 0.5796, 0.354, 0.5969], ["O", 0.3504, 0.5998, 0.7736], ["O", 0.1458, 0.3034, 0.1082], ["Y", 0.7511, 0.3867, 0.1867], ["O", 0.042, 0.8821, 0.4617], ["Y", 0.9783, 0.2497, 0.0253], ["Y", 0.2816, 0.456, 0.6411], ["O", 0.0276, 0.5671, 0.0982], ["O", 0.6271, 0.5315, 0.9072], ["O", 0.0654, 0.1625, 0.3443], ["Y", 0.4315, 0.4863, 0.9153], ["O", 0.2468, 0.0871, 0.1186], ["O", 0.1085, 0.6104, 0.8694], ["Y", 0.8349, 0.919, 0.0409], ["O", 0.0895, 0.4635, 0.2865], ["O", 0.0244, 0.0422, 0.7127], ["O", 0.4161, 0.5518, 0.5236], ["O", 0.4703, 0.095, 0.9456], ["O", 0.9201, 0.3104, 0.4407], ["Si", 0.3986, 0.5719, 0.3844], ["Y", 0.7202, 0.6977, 0.2746], ["Y", 0.6952, 0.7571, 0.7799], ["Y", 0.2185, 0.4744, 0.1296], ["O", 0.1285, 0.1783, 0.8894], ["O", 0.5483, 0.0552, 0.4346], ["O", 0.0044, 0.9747, 0.1059], ["O", 0.7784, 0.6456, 0.4505], ["O", 0.692, 0.5716, 0.128], ["O", 0.8677, 0.5236, 0.2794], ["O", 0.118, 0.425, 0.7286], ["O", 0.2072, 0.8886, 0.0043], ["O", 0.6356, 0.2928, 0.8161], ["Y", 0.6816, 0.9928, 0.2834], ["Si", 0.6303, 0.6258, 0.0135], ["Si", 0.9969, 0.5563, 0.2346], ["Y", 0.9803, 0.7147, 0.7751], ["O", 0.8333, 0.8643, 0.2441], ["O", 0.0264, 0.688, 0.2868], ["O", 0.2573, 0.6661, 0.0786], ["O", 0.1406, 0.841, 0.7877], ["O", 0.7132, 0.0722, 0.5936], ["O", 0.667, 0.9615, 0.8506], ["Y", 0.8266, 0.0447, 0.7486], ["Si", 0.5338, 0.2974, 0.718], ["O", 0.8719, 0.2371, 0.7015], ["O", 0.6474, 0.3808, 0.3617], ["Si", 0.9326, 0.214, 0.3355], ["Y", 0.8685, 0.8071, 0.5096], ["Y", 0.1479, 0.6914, 0.4486], ["Y", 0.3828, 0.1459, 0.5233], ["O", 0.4368, 0.8272, 0.8353], ["O", 0.6854, 0.7551, 0.9817], ["O", 0.258, 0.7702, 0.5756], ["O", 0.9615, 0.8129, 0.9462]]}, "structure_after_r2scan": {"lattice_angstrom": [[11.394, -0.054, -0.278], [-0.054, 11.146, -0.216], [-0.278, -0.216, 11.672]], "sites_fractional": [["Si", 0.2604, 0.9519, 0.1186], ["Y", 0.4792, 0.3168, 0.2695], ["O", 0.338, 0.2478, 0.3711], ["Y", 0.0283, 0.9381, 0.284], ["O", 0.9926, 0.39, 0.8951], ["O", 0.3713, 0.4817, 0.2911], ["O", 0.8844, 0.0815, 0.9385], ["Y", 0.162, 0.3216, 0.3928], ["O", 0.5426, 0.6333, 0.359], ["Y", 0.4068, 0.7435, 0.1985], ["Si", 0.6127, 0.9794, 0.5171], ["O", 0.2095, 0.8757, 0.2221], ["Y", 0.6412, 0.5337, 0.5213], ["Y", 0.5448, 0.8962, 0.0032], ["Si", 0.1108, 0.4675, 0.8697], ["Y", 0.0781, 0.7422, 0.0687], ["O", 0.6046, 0.6628, 0.6593], ["O", 0.9015, 0.2588, 0.212], ["O", 0.404, 0.3707, 0.0792], ["O", 0.4901, 0.1718, 0.6549], ["O", 0.3939, 0.9063, 0.1052], ["Y", 0.1493, 0.9182, 0.6271], ["Y", 0.2871, 0.2186, 0.0025], ["O", 0.7897, 0.3297, 0.0105], ["Y", 0.7954, 0.4109, 0.8302], ["O", 0.8108, 0.1319, 0.3749], ["O", 0.1507, 0.4956, 0.5042], ["Y", 0.4301, 0.7332, 0.6495], ["Y", 0.0618, 0.2316, 0.7182], ["O", 0.8067, 0.4465, 0.5857], ["O", 0.4905, 0.6616, 0.0308], ["O", 0.3024, 0.0236, 0.6525], ["O", 0.5254, 0.9112, 0.5998], ["O", 0.5832, 0.8334, 0.2076], ["Y", 0.6448, 0.1816, 0.9925], ["O", 0.8304, 0.5976, 0.8001], ["Y", 0.7583, 0.2612, 0.5329], ["Y", 0.4698, 0.0173, 0.7657], ["O", 0.6917, 0.889, 0.4379], ["O", 0.6766, 0.0181, 0.0868], ["O", 0.8411, 0.8445, 0.6987], ["O", 0.2318, 0.4255, 0.936], ["Y", 0.9327, 0.514, 0.4849], ["Y", 0.0596, 0.9824, 0.8999], ["O", 0.4261, 0.365, 0.7642], ["O", 0.617, 0.2397, 0.1683], ["O", 0.2132, 0.2611, 0.573], ["Y", 0.2782, 0.7412, 0.8885], ["O", 0.998, 0.6817, 0.575], ["O", 0.3237, 0.694, 0.36], ["O", 0.6018, 0.3632, 0.6148], ["O", 0.3481, 0.5976, 0.7757], ["O", 0.1479, 0.3037, 0.1171], ["Y", 0.7507, 0.3875, 0.1965], ["O", 0.0464, 0.8777, 0.4612], ["Y", 0.9783, 0.2531, 0.0323], ["Y", 0.28, 0.4533, 0.6395], ["O", 0.0216, 0.5513, 0.0955], ["O", 0.6273, 0.5261, 0.9171], ["O", 0.0498, 0.1331, 0.3407], ["Y", 0.429, 0.4836, 0.9181], ["O", 0.2582, 0.0927, 0.1293], ["O", 0.1061, 0.6132, 0.8891], ["Y", 0.834, 0.9174, 0.0433], ["O", 0.1134, 0.4978, 0.2924], ["O", 0.0119, 0.0377, 0.7117], ["O", 0.4172, 0.5473, 0.5209], ["O", 0.4617, 0.1023, 0.9394], ["O", 0.9482, 0.3123, 0.4374], ["Si", 0.412, 0.5845, 0.3874], ["Y", 0.7118, 0.7154, 0.2872], ["Y", 0.7093, 0.7468, 0.7925], ["Y", 0.2313, 0.4737, 0.1359], ["O", 0.1263, 0.1725, 0.8928], ["O", 0.5396, 0.0616, 0.4232], ["O", 0.0124, 0.9515, 0.101], ["O", 0.7856, 0.6538, 0.4532], ["O", 0.6849, 0.5757, 0.1415], ["O", 0.8826, 0.5244, 0.2835], ["O", 0.1199, 0.4334, 0.7337], ["O", 0.2016, 0.8925, 0.9972], ["O", 0.6362, 0.2696, 0.8179], ["Y", 0.6722, 0.0103, 0.2745], ["Si", 0.6306, 0.6258, 0.0224], ["Si", 0.0036, 0.5667, 0.2306], ["Y", 0.9837, 0.7012, 0.7657], ["O", 0.8298, 0.8834, 0.2443], ["O", 0.0277, 0.7116, 0.2612], ["O", 0.2623, 0.6626, 0.0736], ["O", 0.1383, 0.8326, 0.7879], ["O", 0.7073, 0.0676, 0.5913], ["O", 0.6613, 0.9608, 0.8462], ["Y", 0.8139, 0.049, 0.7529], ["Si", 0.5395, 0.2961, 0.715], ["O", 0.8663, 0.2419, 0.7061], ["O", 0.6477, 0.3826, 0.3684], ["Si", 0.9263, 0.2045, 0.3379], ["Y", 0.8676, 0.821, 0.5187], ["Y", 0.1512, 0.6862, 0.4412], ["Y", 0.3648, 0.133, 0.516], ["O", 0.4376, 0.8332, 0.8284], ["O", 0.6939, 0.7531, 0.9903], ["O", 0.2549, 0.7626, 0.5794], ["O", 0.9446, 0.8087, 0.928]]}, "run_times": ["r²SCAN and HSE06 on the channel's crystal in our DFT code (8 atoms): 8 s on 16 vCPUs (Intel Xeon).", "melt, quench and vibrations of the glass with PET-MAD, 6 runs (104 atoms): 2,905 to 3,006 s each on 4 vCPUs (AMD EPYC).", "r²SCAN relaxation of the glass in our DFT code, 6 runs (104 atoms): 149 to 583 s each on 16 vCPUs (AMD EPYC, Intel Xeon).", "levels of the glass in our DFT code, once with HSE06 and twice with dielectric-dependent PBE0, 6 runs (104 atoms): 224 to 432 s each on 16 vCPUs (AMD EPYC, Intel Xeon).", "melt and quench of the insulator on the channel with PET-MAD, 10 runs (271 atoms): 618 to 1,566 s each on 16 vCPUs (AMD EPYC, Intel Xeon).", "r²SCAN relaxation of the stack in our DFT code, 10 runs (367 atoms): 210 to 615 s each on 16 vCPUs (AMD EPYC, Intel Xeon)."]}